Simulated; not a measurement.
{"formula": "Pd3TlH", "space_group": "Pm-3m", "property": "Bader charges", "method": {"name": "r²SCAN, with Bader's analysis of the density", "program": "our DFT code", "known_error": "In our tests on over 100 crystals, our DFT code's and VASP's mean charges of an element differed by 0.01 e in the median, and by about 0.3 e at most, in perchlorates, where our DFT code's match a calculation with all the electrons."}, "notes": ["A Bader charge is not an oxidation state: in a salt it's usually smaller, and in an alloy it also counts how the atoms share the space.", "Our own script averages the atoms' charges, and gives any maximum of the density on a bond between two like atoms of a non-metal or metalloid to those atoms.", "Electrons between the atoms, as in an electride, count as an atom's unless the density has a maximum there.", "The values leave out spin–orbit coupling."], "structure": {"cell": {"a": 4.091}, "sites": [["Pd", "3c", 0, 0.5, 0.5], ["Tl", "1a", 0, 0, 0], ["H", "1b", 0.5, 0.5, 0.5]], "relaxed_in": "r²SCAN", "starting_structure": "a calculated one from the Materials Project"}, "values": {"mean_charges_e": {"Pd": -0.11, "Tl": 0.44, "H": -0.12}, "mean_basin_volumes_Å3": {"Pd": 15.9, "Tl": 17.8, "H": 3.1}}, "ground_state": {"method": "r²SCAN", "program": "our DFT code", "energy_above_hull_meV_per_atom": 0, "magnetic_order": "none"}, "run_times": {"this_property": ["Our DFT code, r²SCAN single point with Bader charges (5 atoms, 1,372 k-points): 6 s on 4 vCPUs (AMD EPYC)."]}}